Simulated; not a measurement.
{"formula": "Rb2PaF7", "space_group": "C2/c", "property": "surface energy and band edges", "of": {"face": "(1 0 -1)", "termination": "F, with Rb at 0.44 Å beneath it as cut"}, "method": {"name": "r²SCAN on a slab, with HSE06 for the band edges that are marked so", "program": "dft", "known_error": "In our tests on ten faces, ionisation energies were on average 0.4 eV off in HSE06 and 0.8 in r²SCAN, and up to 1.1 and 1.7 too low (MgO), and seven faces' affinities 0.3 and 0.4 eV off on average, and up to 0.9 and 1.2; the surface energy is untested."}, "notes": ["The cut parts a slightly buckled plane of atoms, and a face that ends in the whole plane can have very different values.", "The cut breaks 19.8 Rb–F (2.83 to 3.37 Å) and 4.9 Pa–F (2.53 Å) bonds per nm², for the two new faces together.", "The slab is bare and stoichiometric. A learned potential (PET-OMat) chose its cut and starting positions, from which r²SCAN relaxed it, with its middle held. A reconstruction may have been missed.", "The remaining notes are on the crystal's structure and ground state.", "Few compounds of Pa have been made, so a missing competing phase is likelier than usual.", "Where empty 5f levels set the gap, that in r²SCAN can be far narrower than a hybrid functional's, and we haven't tested it against measurement.", "With spin–orbit coupling a gap in r²SCAN is usually too narrow, so it needn't be nearer the real one than the gap without."], "values": {"surface_energy_J_per_m2": 0.23, "ionisation_energy_eV": 8.0, "electron_affinity_eV": 3.33, "ionisation_energy_hse06_eV": 9.13, "electron_affinity_hse06_eV": 2.73, "gap_at_face_eV": 4.68, "tensile_surface_stress_averaged_over_directions_N_per_m": 0.1, "outer_atoms_move_out_from_slab_middle_A": {"F": -0.09}}, "structure": {"cell": {"a": 14.114, "b": 6.972, "c": 8.208, "beta": 124.75}, "sites": [["Rb", "8f", 0.1723, 0.0093, 0.112], ["Pa", "4e", 0, 0.4733, 0.25], ["F", "4e", 0, 0.1563, 0.25], ["F", "8f", 0.073, 0.3712, 0.0798], ["F", "8f", 0.1102, 0.2864, 0.7911], ["F", "8f", 0.1713, 0.3821, 0.4872]], "relaxed_in": "r²SCAN", "starting_structure": "a measured one from the Crystallography Open Database", "slab": {"atoms": 100, "thickness_A": 20.5, "surface_cell": {"a": 6.97, "b": 11.6, "gamma": 90.0}}}, "ground_state": {"method": "r²SCAN", "program": "dft", "energy_above_hull_meV_per_atom": 0, "magnetic_order": "none"}, "notes_on_the_results": {"notes": ["The values leave out spin–orbit coupling, which takes the crystal's gap from 4.68 to 4.33 eV, and can move both band edges."]}, "run_times": {"this_property": ["The learned potential PET-OMat, first guess at the structure, which DFT may not use (20 atoms): 8 s on 4 vCPUs (AMD EPYC).", "The learned potential PET-OMat, screening and relaxations of candidate slabs, 4 runs: from 91 s (at most 128 atoms, 1 face) to 14 min (at most 128 atoms, 14 faces) on 16 vCPUs (AMD EPYC), summing to 24 min.", "r²SCAN relaxation in a fixed cell, 6 runs (cell with vacuum): from 26 s (40 atoms, 9 k-points, 8 steps) to 83 s (100 atoms, 6 k-points, 6 steps) on 16 vCPUs (AMD EPYC), summing to 4.5 min.", "r²SCAN single point, 7 runs (cell with vacuum): from 15 s (40 atoms, 9 k-points) to 40 s (100 atoms, 6 k-points) on 16 vCPUs (AMD EPYC), summing to 2.7 min.", "r²SCAN single point, 5 runs: from 16 s (20 atoms, 36 k-points) to 38 s (40 atoms, 4 k-points, cell with vacuum) on 4 vCPUs (AMD EPYC), summing to 2.1 min.", "r²SCAN single point with band energies, 3 runs (cell with vacuum): from 39 s (60 atoms, 9 k-points, bands at 20 k-points) to 80 s (100 atoms, 6 k-points, bands at 14 k-points) on 16 vCPUs (AMD EPYC), summing to 2.7 min.", "r²SCAN single point with band energies, 2 runs (20 atoms, bands at 1 k-point): 10 s (16 k-points) and 11 s (3×3×3 k-mesh) on 4 vCPUs (AMD EPYC).", "HSE06 single point with band energies (20 atoms, 16 k-points, bands at 4 k-points): 85 s on 16 vCPUs (AMD EPYC).", "HSE06 single point, 3 runs (4 k-points, cell with vacuum): from 7.4 min (40 atoms) to 2.4 h (60 atoms) on 16 vCPUs (AMD EPYC), summing to 2.7 h.", "Together these used 52 vCPU-hours.", "These runs were for 3 cuts of its faces together."]}}